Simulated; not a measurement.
{"formula": "Rh3Ir4", "space_group": "I4/mmm", "property": "optical response and colour of a metal", "method": {"name": "r²SCAN", "program": "dft", "known_error": "In our tests on 21 metals, its reflectance near 633 nm missed the measured one by 4 percentage points in the median, but by 19 to 28 in copper, TiN and AuAl₂, and in an earlier test by 38 in VN."}, "notes": ["The spectrum is that of independent particles, without local fields or spin–orbit coupling. The free electrons' damping isn't calculated, but taken as 0.1 eV. The transitions between bands are smeared by 0.1 eV, and their lifetimes, which would smooth peaks and dips, are left out.", "A reflectance is a flat surface's at normal incidence, and the colour is that of its mirror reflection in daylight. They and ε are means over polarisations. The film is free-standing and has that mean ε, and the sunlight is AM1.5G. The sphere is far smaller than the wavelength, and a value for a range is a mean over photon energy.", "The lowest plasmon is taken as the first energy at which ε₁ rises through zero with an ε₂ under 2, or under 5 if that zero is sharp."], "structure": {"cell": {"a": 2.705, "c": 26.784}, "sites": [["Rh", "2a", 0, 0, 0], ["Rh", "4e", 0, 0, 0.2861], ["Ir", "4e", 0, 0, 0.1428], ["Ir", "4e", 0, 0, 0.4277]], "relaxed_in": "r²SCAN", "starting_structure": "a calculated one from the Alexandria database"}, "values": {"unscreened_plasma_energy_of_free_electrons_eV": 8.77, "least_unscreened_plasma_energy_over_polarisations_eV": 7.84, "polarisation_of_plasmon_and_onset": "across c", "lowest_plasmon_eV": null, "interband_onset_eV": null, "reflectance_percent": {"450 nm": 77, "550 nm": 79, "633 nm": 78, "650 nm": 78}, "permittivity_at_633_nm": {"ε1": -30, "ε2": 39}, "interband_ε2": {"0.5 eV": 195, "0.75 eV": 79, "1 eV": 54, "1.25 eV": 46, "1.5 eV": 43, "2 eV": 37, "3 eV": 16, "5 eV": 4.2}, "plasmonic_quality_−ε1/ε2_at_633_nm": 0.79, "colour_CIELAB": {"L*": 91, "a*": -1, "b*": 1, "C*": 2}, "sunlight_absorbed_by_an_opaque_piece_percent": 18, "daylight_through_a_10_nm_film_percent": 9, "width_of_hyperbolic_range_eV": 0.0, "absorption_of_a_small_sphere_in_water_um2_per_um3": {"400 to 700 nm": 6.4, "700 to 1350 nm": 1.7}, "mean_interband_ε2_from_800_to_2500_nm": 69}, "ground_state": {"method": "r²SCAN", "program": "dft", "energy_above_hull_meV_per_atom": 9, "magnetic_order": "none"}, "notes_on_the_results": {"notes": ["The free electrons' plasma energy is 8.77 eV (9.2 across c and 7.8 along c). The plasmon is given for light polarised across c, where the crystal conducts best. That polarisation's ε₁ first rises through zero at 8.73 eV, but with an ε₂ of 2.6 that is too damped to count as a plasmon. With such a loss a zero counts only if its width is under a fifth of its energy, and this one's width is 4.12 eV. That polarisation has no plasmon up to 24 eV.", "For light polarised across c, the ε₂ of the transitions between bands is already over 1 at 0.3 eV, the lowest energy that is looked at, so no onset is given.", "The absorption of a small sphere of it in water has no strong, clear peak between 0.5 and 5 eV, but rises to 57 μm² per μm³ by 5 eV. The sphere's plasmon needs ε₁ near −3.5 and a small ε₂."]}, "run_times": {"this_property": ["r²SCAN single point with independent-particle optics (7 atoms, 576 k-points, 130 bands, k·p interpolation between the k-points): 2.9 min on 4 vCPUs (Intel Xeon)."]}}